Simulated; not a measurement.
{"subject": "A step of wet etching: the Si–O bond of Si(OH)–O at a bridgehead of the cage Si(OSiH₂O)₃SiH, attacked in water by HF₂⁻, with 3 further water molecules", "context": "The cluster is a free molecule that stands for one site of SiO₂, with no lattice to hold it. The etchant is met in buffered and dilute HF. Clusters and etchants are crossed systematically, so this needn't be a workable etch, and one step's rate isn't a film's etch rate.", "cluster_smiles": "O[Si:1]12O[SiH2]O[SiH](O[SiH2]O1)O[SiH2][O:2]2", "etchant_smiles": "[F-:3].F", "numbered_atoms": "1 is the centre, 2 leaves it, and 3 or an atom like it attacks. Protons on N, O, S and halogens are free to move, so the names are of the starting forms.", "total_charge": -1, "method": {"search": "A learned potential (OrbMol-v2), with a correction for the solvent that we fitted to DFT, searched at random for the complexes, intermediates and saddles, with protons passing directly or by way of the other molecules. It kept only paths on which the named etchant breaks the named bond, though a water may bind the centre too, and which leave the cluster's other bonds whole. So an attack by another of the molecules, on another bond or on a capping group may be faster. Most of that search ran on a quicker network that we taught to copy the potential, which then refined the lowest. All structures are closed shells, so no path by way of radicals, or of the solid's own electrons and holes, was searched.", "structures_and_vibrations": "B3LYP-D4 in PySCF, in a C-PCM continuum of water with SMD's radii (but at least 2 Å for metals), then converged the lowest candidates, followed each saddle downhill to both its ends by relaxations in short steps, and gave the vibrations, by differences of its forces. Its basis is def2-SVP on H to F, and def2-TZVP on heavier atoms without the main groups' f functions, with diffuse functions on N, chalcogens and halogens. Every structure, vibration and energy here is from DFT or beyond. ", "energies": "Final energies are single points by PySCF, in the def2-TZVPD basis with density fitting, in SMD's continuum of water at 25 °C, with SMD18's radii for Br and I and at least 2 Å for each metal. Elements past Kr have def2's scalar-relativistic core potentials, and there is no other relativity, no spin–orbit coupling and no counterpoise correction. The second continuum is C-PCM, with 1.2 times the van der Waals radii (1.32 Å for H, and at least 2.4 Å for metals) and no surface tensions. The values in a vacuum are on the same structures. There most ions with two or more negative charges don't bind their last electrons, which only the basis holds in. CCSD(T) is a composite estimate of its basis limit in a vacuum, with ωB97M-V's solvation energy added: Hartree–Fock in quadruple zeta, MP2's correlation extrapolated from triple and quadruple zeta (both by PySCF), and Psi4's DLPNO-CCSD(T) less its local MP2 in triple zeta, with its normal cut-offs, but for a tight one on pairs and looser ones on triples. The bases are jun-cc-pV(n+d)Z for H, B to F and Al to Cl, cc-pwCVnZ for the d block, and aug-cc-pwCVnZ less its highest diffuse shell for the heavier p block, with core potentials from Cu on. The d block's outer cores and the heavier p block's d shells are correlated, and other cores are frozen. On 14 small reactions of ours, the local approximation was 0.014 eV (0.6% of their mean size) from canonical CCSD(T) on average, and at most 0.04 eV (3%), and bound every complex a little too weakly.", "charges_and_bond_orders": "Charges, Wiberg's bond orders (both in intrinsic atomic orbitals) and frontier levels are ωB97M-V's in SMD. Atoms are numbered by their lines in that point's own structure, and angles are in degrees.", "free_energies": "A free energy adds to each method's energy the zero-point and thermal terms of a rigid rotor and harmonic oscillator, with Grimme's free-rotor entropy for soft modes, at 1 mol/L. Each state is the lowest arrangement that was found for it, with no symmetry number or entropy of conformers, so values are for one bond. Changes of conformer and of hydrogen bonds, the moves of protons away from an intermediate's centre or within the reactants' and products' complexes, and a metal's uptake of water are all taken to be fast.", "barriers_and_rates": "The barrier is the largest rise in free energy along the path, from the separate reactants, their complex, or any intermediate that is reached before that rise's top. B3LYP-D4, with estimated thermal terms, judges which minima off the path are so reached. But where such a minimum seemed deep enough to raise the barrier, and its way in lay within about 30 kJ/mol of that top, ωB97M-V at 25 °C settles it for all methods. Every method's barrier is along the path that is lowest by ωB97M-V, which needn't be its own lowest. Rates are Eyring's, with no tunnelling or recrossing. The continuum is that of pure water at 25 °C at every temperature, which is a rough stand-in for a hot or concentrated bath, and its own entropy is counted in the energy. Bringing molecules together costs a gas's entropy here, so a barrier from the separate reactants probably grows too fast with temperature, by roughly 15 kJ/mol in 100 K, and these rates give no reliable activation energy."}, "known_errors": "These calculations missed their check against measurements, in every method. On 31 measured rates of molecules in water, ωB97M-V's barriers are 13 kJ/mol (17%) off on average, which is over a hundredfold in rate. It orders 49 of 53 clearly different pairs of molecules' rates rightly, but its differences are about as far off as the measured ones are large. Against 19 etch rates of Si, Ge and their compounds, each taken as one site's barrier, it's 27 kJ/mol (30%) off, and orders only 16 of 21 clear pairs rightly, so it doesn't predict selectivities. Its 22 activation energies are 30 kJ/mol (51%) too low on average. No molecule tested an oxidation, fluoride's attack on Si, or any bond of Si or Ge but Si–O, and nothing tested HfO₂, ZrO₂, a low-k film or any III–V compound but AlN. For Si–O bonds, ωB97M-V's barriers are 13 kJ/mol (19%) too high on average for four methylsiloxanes with H₃O⁺ and OH⁻, but 30 (30%) too low against six etch rates of silica. In our own tests, three new searches in place of the one, with an earlier and less thorough way of following them up, moved 102 barriers by 4 kJ/mol (6%) on average, 13 of them by over 10, and by at most 26. Converging and vibrating the structures again in a triple-zeta basis on every atom moved 21 smaller cases' barriers by 1.2 kJ/mol (1.4%) on average, and by at most 4. The forces leave out the grid's response. Adding it, on a finer grid, moved 34 structures' free energies by 0.3 kJ/mol on average (0.4% of a typical barrier), and by at most 3.", "separate_reactants": {"about": "The zero of every level is the cluster alone at 1 mol/L, and the etchant together with its waters at 1 mol/L, each in the continuum. The etchant's waters are arranged as in a further search, for forms with fewer hydrogen bonds, whose softer vibrations lower the free energy. ", "cluster": {"centre": "Si2", "centre's_charge": 1.95, "centre's_neighbours": [{"atoms": "Si2–O12", "group": "O(Si), which leaves", "length_ang": 1.628, "bond_order": 0.71, "charge": -1.02, "hydrogen_bonds_accepted": 0}, {"atoms": "Si2–O1", "group": "OH", "length_ang": 1.62, "bond_order": 0.79, "charge": -0.9, "hydrogen_bonds_accepted": 0, "angle_from_the_leaving_atom": 111}, {"atoms": "Si2–O3", "group": "O(Si)", "length_ang": 1.624, "bond_order": 0.72, "charge": -1.01, "hydrogen_bonds_accepted": 0, "angle_from_the_leaving_atom": 109}, {"atoms": "Si2–O9", "group": "O(Si)", "length_ang": 1.628, "bond_order": 0.71, "charge": -1.02, "hydrogen_bonds_accepted": 0, "angle_from_the_leaving_atom": 108}], "highest_filled_eV": -10.723, "lowest_empty_eV": 0.723, "imaginary_modes_counted_as_real_per_cm": ["5i"]}, "etchant_with_its_waters": {"molecules": "HF₂⁻ + 3 H₂O", "highest_filled_eV": -11.33, "imaginary_modes_counted_as_real_per_cm": ["52i"]}}, "mechanism": "associative: the centre takes a new group, and the bond breaks afterwards", "lowest_path_found": [{"point": "the reactants' complex", "molecules": "Si₅H₈O₇ + HF₂⁻ + 3 H₂O", "free_energy_at_25_C_kJ_per_mol": {"ωB97M-V": 26.6, "PBE0-D3(BJ)": 24.6, "r²SCAN-D4": 16.5, "LC-ωPBE-D3(BJ)": 31.8, "ωB97M-V in C-PCM": 25.5}, "energy_without_thermal_terms_by_ωB97M-V_kJ_per_mol": -53.7, "centre": "Si2", "centre's_charge": 1.93, "centre's_neighbours": [{"atoms": "Si2–O12", "group": "O(Si), which leaves", "length_ang": 1.63, "bond_order": 0.71, "charge": -1.01, "hydrogen_bonds_accepted": 0}, {"atoms": "Si2–O1", "group": "OH", "length_ang": 1.602, "bond_order": 0.84, "charge": -0.93, "hydrogen_bonds_accepted": 0, "angle_from_the_leaving_atom": 112}, {"atoms": "Si2–O3", "group": "O(Si)", "length_ang": 1.631, "bond_order": 0.71, "charge": -1.01, "hydrogen_bonds_accepted": 0, "angle_from_the_leaving_atom": 109}, {"atoms": "Si2–O9", "group": "O(Si)", "length_ang": 1.647, "bond_order": 0.68, "charge": -1.01, "hydrogen_bonds_accepted": 1, "angle_from_the_leaving_atom": 107}]}, {"point": "saddle 1", "what": "Between the two ends of its descents, Si2–F14 forms.", "unstable_mode_per_cm": "121i", "that_mode_mostly_changes": ["Si2–F14"], "free_energy_at_25_C_kJ_per_mol": {"ωB97M-V": 51.0, "PBE0-D3(BJ)": 57.8, "r²SCAN-D4": 45.7, "LC-ωPBE-D3(BJ)": 62.2, "ωB97M-V in C-PCM": 47.3}, "energy_without_thermal_terms_by_ωB97M-V_kJ_per_mol": -31.8, "centre": "Si2", "centre's_charge": 1.89, "centre's_neighbours": [{"atoms": "Si2–O12", "group": "O(Si), which leaves", "length_ang": 1.653, "bond_order": 0.67, "charge": -1.01, "hydrogen_bonds_accepted": 0}, {"atoms": "Si2–O1", "group": "OH", "length_ang": 1.626, "bond_order": 0.81, "charge": -0.91, "hydrogen_bonds_accepted": 0, "angle_from_the_leaving_atom": 120}, {"atoms": "Si2–O3", "group": "O(Si)", "length_ang": 1.651, "bond_order": 0.67, "charge": -1.01, "hydrogen_bonds_accepted": 0, "angle_from_the_leaving_atom": 114}, {"atoms": "Si2–O9", "group": "O(Si)", "length_ang": 1.698, "bond_order": 0.61, "charge": -1.02, "hydrogen_bonds_accepted": 0, "angle_from_the_leaving_atom": 98}, {"atoms": "Si2–F14", "group": "F", "length_ang": 2.122, "bond_order": 0.24, "charge": -0.58, "hydrogen_bonds_accepted": 2, "angle_from_the_leaving_atom": 82}]}, {"point": "intermediate 1", "what": "an adduct", "molecules": "Si₅H₈O₇F⁻ + HF + 3 H₂O", "free_energy_at_25_C_kJ_per_mol": {"ωB97M-V": 39.9, "PBE0-D3(BJ)": 42.7, "r²SCAN-D4": 31.4, "LC-ωPBE-D3(BJ)": 46.5, "ωB97M-V in C-PCM": 36.5}, "energy_without_thermal_terms_by_ωB97M-V_kJ_per_mol": -52.7, "centre": "Si2", "centre's_charge": 1.9, "centre's_neighbours": [{"atoms": "Si2–O12", "group": "O(Si), which leaves", "length_ang": 1.803, "bond_order": 0.49, "charge": -1.01, "hydrogen_bonds_accepted": 1}, {"atoms": "Si2–O1", "group": "OH", "length_ang": 1.677, "bond_order": 0.7, "charge": -0.87, "hydrogen_bonds_accepted": 1, "angle_from_the_leaving_atom": 91}, {"atoms": "Si2–O3", "group": "O(Si)", "length_ang": 1.676, "bond_order": 0.65, "charge": -1.01, "hydrogen_bonds_accepted": 0, "angle_from_the_leaving_atom": 91}, {"atoms": "Si2–O9", "group": "O(Si)", "length_ang": 1.676, "bond_order": 0.64, "charge": -1.01, "hydrogen_bonds_accepted": 0, "angle_from_the_leaving_atom": 91}, {"atoms": "Si2–F13", "group": "F", "length_ang": 1.711, "bond_order": 0.49, "charge": -0.65, "hydrogen_bonds_accepted": 0, "angle_from_the_leaving_atom": 178}]}, {"point": "saddle 2", "what": "Between the two ends of its descents, Si2–O12 breaks and H27 moves from F14 to O12.", "unstable_mode_per_cm": "111i", "that_mode_mostly_changes": ["F14–H27", "O12–H27", "Si2–O12"], "free_energy_at_25_C_kJ_per_mol": {"ωB97M-V": 45.5, "PBE0-D3(BJ)": 51.0, "r²SCAN-D4": 37.2, "LC-ωPBE-D3(BJ)": 53.4, "ωB97M-V in C-PCM": 44.9}, "energy_without_thermal_terms_by_ωB97M-V_kJ_per_mol": -39.7, "centre": "Si2", "centre's_charge": 1.92, "centre's_neighbours": [{"atoms": "Si2–O12", "group": "OH(Si), which leaves", "length_ang": 1.997, "bond_order": 0.34, "charge": -0.9, "hydrogen_bonds_accepted": 0}, {"atoms": "Si2–O1", "group": "OH", "length_ang": 1.645, "bond_order": 0.76, "charge": -0.88, "hydrogen_bonds_accepted": 1, "angle_from_the_leaving_atom": 88}, {"atoms": "Si2–O3", "group": "O(Si)", "length_ang": 1.651, "bond_order": 0.68, "charge": -1.01, "hydrogen_bonds_accepted": 0, "angle_from_the_leaving_atom": 87}, {"atoms": "Si2–O9", "group": "O(Si)", "length_ang": 1.654, "bond_order": 0.66, "charge": -1.01, "hydrogen_bonds_accepted": 0, "angle_from_the_leaving_atom": 85}, {"atoms": "Si2–F13", "group": "F", "length_ang": 1.678, "bond_order": 0.53, "charge": -0.63, "hydrogen_bonds_accepted": 0, "angle_from_the_leaving_atom": 180}], "other_changing_bonds": [{"atoms": "O12–H27", "length_ang": 1.139, "bond_order": 0.48}, {"atoms": "F14–H27", "length_ang": 1.217, "bond_order": 0.34}]}, {"point": "the products' complex", "molecules": "Si₅H₉O₇F + F⁻ + 3 H₂O", "free_energy_at_25_C_kJ_per_mol": {"ωB97M-V": 16.7, "PBE0-D3(BJ)": 14.3, "r²SCAN-D4": 4.9, "LC-ωPBE-D3(BJ)": 22.2, "ωB97M-V in C-PCM": 16.6}, "energy_without_thermal_terms_by_ωB97M-V_kJ_per_mol": -58.3, "centre": "Si2", "centre's_charge": 2.0, "centre's_neighbours": [{"atoms": "Si2–O12", "group": "OH(Si), which leaves", "length_ang": 3.79, "bond_order": 0, "charge": -0.91, "hydrogen_bonds_accepted": 1}, {"atoms": "Si2–O1", "group": "OH", "length_ang": 1.606, "bond_order": 0.82, "charge": -0.94, "hydrogen_bonds_accepted": 1}, {"atoms": "Si2–O3", "group": "O(Si)", "length_ang": 1.613, "bond_order": 0.74, "charge": -1.01, "hydrogen_bonds_accepted": 0}, {"atoms": "Si2–O9", "group": "O(Si)", "length_ang": 1.609, "bond_order": 0.73, "charge": -1.01, "hydrogen_bonds_accepted": 0}, {"atoms": "Si2–F13", "group": "F", "length_ang": 1.612, "bond_order": 0.62, "charge": -0.58, "hydrogen_bonds_accepted": 0}], "imaginary_modes_counted_as_real_per_cm": ["10i"]}], "barrier": {"at_25_C_kJ_per_mol": {"ωB97M-V": 51.0, "PBE0-D3(BJ)": 57.8, "r²SCAN-D4": 45.7, "LC-ωPBE-D3(BJ)": 62.2, "ωB97M-V in C-PCM": 47.3}, "range_over_the_methods_kJ_per_mol": 16.5, "that_range_as_percent_of_ωB97M-V's_barrier": 32, "by_ωB97M-V_it_runs": "from the separate reactants to saddle 1", "its_parts_by_ωB97M-V_kJ_per_mol": {"energy_in_a_vacuum": -98.1, "the_continuum": 66.3, "zero_point_energy": 14.2, "thermal_enthalpy": -6.5, "minus_T_times_entropy": 75.1}, "the_same_rise_by_the_structures'_B3LYP-D4_kJ_per_mol": 62.8}, "rates": [{"celsius": 25, "barrier_by_ωB97M-V_kJ_per_mol": 51.0, "log10_of_the_rate_per_second_with_1_mol_per_L_of_etchant": {"ωB97M-V": 3.9, "PBE0-D3(BJ)": 2.7, "r²SCAN-D4": 4.8, "LC-ωPBE-D3(BJ)": 1.9, "ωB97M-V in C-PCM": 4.5}, "log10_of_the_dilute_rate_constant_from_the_separate_reactants_by_ωB97M-V_L_per_mol_s": 3.9}, {"celsius": 80, "barrier_by_ωB97M-V_kJ_per_mol": 64.1, "log10_of_the_rate_per_second_with_1_mol_per_L_of_etchant": {"ωB97M-V": 3.4, "PBE0-D3(BJ)": 2.4, "r²SCAN-D4": 4.2, "LC-ωPBE-D3(BJ)": 1.7, "ωB97M-V in C-PCM": 3.9}}], "net_reaction": {"about": "That bond's reaction with the neutral reagent, between separate molecules in the continuum with no explicit water, each at 1 mol/L but for water, which is pure. Against eight measured equilibria, ωB97M-V's net reactions are 28 kJ/mol (109%) too favourable for the four in which HF replaces a borate's OH, and 6 (47%) off on average for the rest. Against the NBS tables (Wagman et al., J. Phys. Chem. Ref. Data 11, Suppl. 2, 1982), ωB97M-V in SMD hydrates a lone HF 14 kJ/mol (43%) too weakly, and a water 4 kJ/mol (16%) too strongly, which by itself makes the side with HF too high.", "smiles": "F + O[Si]12O[SiH2]O[SiH](O[SiH2]O1)O[SiH2]O2 >> O[SiH2]O[SiH]1O[SiH2]O[Si](O)(F)O[SiH2]O1", "free_energy_at_25_C_kJ_per_mol": {"ωB97M-V": -12.5, "PBE0-D3(BJ)": -13.6, "r²SCAN-D4": -19.0, "LC-ωPBE-D3(BJ)": -9.3, "CCSD(T)": -11.2, "ωB97M-V in C-PCM": -10.5}, "energy_without_thermal_terms_by_ωB97M-V_kJ_per_mol": -55.1}, "starts_in_the_search": 9569, "series": ["SiOH with three bridges to a siloxane cage, in which what changes is the cage", "Si(OH)–O at a bridgehead of the cage Si(OSiH₂O)₃SiH with each etchant"], "structures_ang": {"the separate cluster": ["O 3.121 0.729 -0.788", "Si 1.586 0.390 -0.397", "O 1.394 -1.207 -0.616", "Si 0.344 -2.466 -0.473", "O -1.126 -1.880 -0.032", "Si -1.972 -0.577 0.472", "O -1.978 0.540 -0.719", "Si -1.043 1.428 -1.739", "O 0.536 1.197 -1.345", "O -1.230 0.056 1.782", "Si 0.129 0.795 2.339", "O 1.268 0.768 1.154", "H 3.446 1.640 -0.723", "H 0.219 -3.132 -1.781", "H 0.834 -3.377 0.578", "H -3.339 -0.963 0.806", "H -1.264 0.962 -3.120", "H -1.373 2.854 -1.568", "H -0.185 2.198 2.667", "H 0.635 0.046 3.503"], "the reactants' complex": ["O -0.190 2.068 -1.292", "Si 0.631 1.016 -0.404", "O 2.179 0.939 -0.912", "Si 3.503 -0.025 -1.036", "O 3.632 -0.921 0.338", "Si 2.748 -1.435 1.614", "O 2.337 -0.136 2.519", "Si 1.720 1.385 2.452", "O 0.675 1.478 1.177", "O 1.390 -2.147 1.066", "Si -0.107 -1.871 0.419", "O -0.025 -0.474 -0.450", "F -3.575 0.341 0.181", "F -2.943 -1.744 -0.543", "O -2.601 1.484 -2.050", "O -2.151 1.565 2.119", "O -2.147 -1.069 -3.054", "H -1.138 1.861 -1.588", "H 3.346 -0.934 -2.188", "H 4.693 0.835 -1.157", "H 3.531 -2.374 2.413", "H 2.824 2.343 2.250", "H 0.955 1.647 3.681", "H -0.404 -2.991 -0.483", "H -1.050 -1.723 1.540", "H -3.246 -0.771 -0.179", "H -3.036 1.174 -1.221", "H -2.465 0.649 -2.557", "H -2.642 1.100 1.405", "H -1.227 1.578 1.820", "H -2.434 -1.434 -2.187", "H -2.784 -1.415 -3.696"], "saddle 1": ["O -0.474 1.998 -0.223", "Si -0.663 0.405 0.040", "O -0.089 -0.701 -1.044", "Si -0.695 -1.945 -1.912", "O -1.510 -2.979 -0.921", "Si -2.339 -3.057 0.484", "O -3.504 -1.912 0.485", "Si -3.672 -0.285 0.228", "O -2.303 0.327 -0.393", "O -1.311 -2.781 1.726", "Si -0.530 -1.520 2.450", "O -0.813 -0.165 1.585", "F 2.278 1.710 2.332", "F 1.394 0.448 0.556", "O 2.997 0.209 -1.550", "O 1.703 3.577 0.215", "O 3.397 2.896 -1.843", "H 0.383 2.464 -0.055", "H -1.628 -1.461 -2.951", "H 0.438 -2.680 -2.504", "H -2.936 -4.382 0.629", "H -4.763 -0.094 -0.749", "H -4.010 0.334 1.529", "H -1.091 -1.320 3.799", "H 0.907 -1.851 2.498", "H 2.084 3.201 1.028", "H 2.375 0.236 -0.782", "H 2.479 -0.176 -2.273", "H 2.363 3.376 -0.493", "H 1.887 1.144 1.590", "H 3.310 1.909 -1.796", "H 4.336 3.075 -1.687"], "intermediate 1": ["O -2.036 0.772 0.419", "Si -0.456 1.076 -0.056", "O 0.861 0.705 0.911", "Si 2.157 -0.279 0.827", "O 2.947 -0.086 -0.608", "Si 2.749 0.219 -2.198", "O 2.394 1.805 -2.406", "Si 1.045 2.740 -2.203", "O -0.110 1.826 -1.515", "O 1.518 -0.686 -2.775", "Si -0.053 -1.022 -2.366", "O -0.364 -0.542 -0.845", "F -0.591 2.588 0.734", "F -3.427 -1.805 0.282", "O -1.197 -2.514 0.809", "O -0.818 -1.647 3.332", "O -2.310 0.637 3.148", "H -2.414 -0.080 0.140", "H 3.094 0.118 1.897", "H 1.781 -1.701 0.964", "H 3.984 -0.095 -2.915", "H 0.568 3.177 -3.529", "H 1.426 3.891 -1.358", "H -0.211 -2.492 -2.424", "H -0.925 -0.370 -3.366", "H -2.491 -2.166 0.539", "H -1.004 -2.223 1.743", "H -0.738 -1.854 0.230", "H -1.306 -0.784 3.336", "H 0.101 -1.422 3.541", "H -2.251 0.778 2.171", "H -1.922 1.434 3.540"], "saddle 2": ["O 1.028 1.307 -1.326", "Si 0.615 -0.249 -0.989", "O 1.186 -1.025 0.352", "Si 0.672 -1.826 1.678", "O -0.625 -2.772 1.306", "Si -2.011 -2.885 0.456", "O -1.666 -3.314 -1.087", "Si -1.051 -2.478 -2.374", "O -0.599 -1.010 -1.815", "O -2.753 -1.428 0.444", "Si -2.469 0.153 0.082", "O -0.846 0.464 0.172", "F 1.843 -0.837 -1.970", "F -0.160 1.955 1.862", "O 3.558 1.925 -0.387", "O -0.073 3.567 -0.268", "O 2.533 1.707 2.247", "H 0.507 2.069 -0.973", "H 0.274 -0.887 2.745", "H 1.759 -2.717 2.122", "H -2.884 -3.890 1.057", "H 0.090 -3.239 -2.916", "H -2.115 -2.283 -3.376", "H -2.998 0.444 -1.261", "H -3.123 0.980 1.115", "H 3.777 2.837 -0.629", "H -0.509 1.159 1.010", "H 2.695 1.746 -0.827", "H -0.981 3.777 -0.535", "H -0.159 3.158 0.624", "H 2.918 1.802 1.349", "H 1.565 1.788 2.111"], "the products' complex": ["O 2.213 0.736 1.080", "Si 1.461 1.442 -0.150", "O 1.777 0.675 -1.534", "Si 1.328 -0.184 -2.854", "O -0.285 -0.039 -3.091", "Si -1.826 -0.168 -2.575", "O -2.150 1.051 -1.543", "Si -1.712 1.833 -0.170", "O -0.121 1.591 0.105", "O -2.034 -1.600 -1.826", "Si -1.290 -2.694 -0.840", "O -0.192 -1.958 0.122", "F 2.046 2.932 -0.336", "F 1.000 0.662 3.211", "O 2.569 -2.054 0.562", "O -0.265 2.988 3.227", "O -0.866 -0.955 2.444", "H 1.734 0.707 1.998", "H 1.665 -1.603 -2.636", "H 2.016 0.382 -4.028", "H -2.735 -0.076 -3.716", "H -2.472 1.284 0.966", "H -1.963 3.274 -0.366", "H -0.556 -3.654 -1.688", "H -2.354 -3.345 -0.046", "H -0.921 -1.667 3.099", "H 1.620 -2.160 0.341", "H 2.627 -1.102 0.776", "H 0.088 3.475 2.468", "H 0.215 2.122 3.213", "H -0.465 -1.557 1.006", "H -0.152 -0.340 2.779"]}, "run_times": ["search by a learned potential (OrbMol-v2) plus a model of solvation (32 atoms): 1,118 s on 32 vCPUs (AMD EPYC).", "convergence of saddles, with the descents to their ends, by B3LYP-D4 in C-PCM water, in PySCF, 2 runs (32 atoms): 1,746 to 2,083 s each on 16 vCPUs (AMD EPYC, Intel Xeon).", "relaxation of the lowest candidates by B3LYP-D4 in C-PCM water, in PySCF, 4 runs (22 to 32 atoms): 482 to 993 s each on 16 vCPUs (AMD EPYC, Intel Xeon).", "vibrations by B3LYP-D4 in C-PCM water, in PySCF, 5 runs (32 atoms): 1,235 to 2,013 s each on 32 vCPUs (AMD EPYC, Intel Xeon).", "search by a learned potential (OrbMol-v2) plus a model of solvation, 3 runs (12 to 22 atoms): 231 to 367 s each on 16 vCPUs (AMD EPYC).", "relaxation of the lowest candidates by B3LYP-D4 in C-PCM water, in PySCF (20 atoms): 63 s on 8 vCPUs (Intel Xeon).", "vibrations by B3LYP-D4 in C-PCM water, in PySCF, 2 runs (20 to 22 atoms): 506 to 1,000 s each on 16 vCPUs (AMD EPYC).", "relaxation of the lowest candidates by B3LYP-D4 in C-PCM water, in PySCF, 2 runs (2 to 12 atoms): 12 to 105 s each on 4 vCPUs (AMD EPYC).", "vibrations by B3LYP-D4 in C-PCM water, in PySCF, 2 runs (2 to 12 atoms): 7 to 189 s each on 4 vCPUs (AMD EPYC).", "search by a learned potential (OrbMol-v2) plus a model of solvation (2 atoms): 11 s on 4 vCPUs (AMD EPYC).", "def2-TZVPD single points in PySCF, in four functionals in SMD water, and in ωB97M-V also in C-PCM and a vacuum, 6 runs (22 to 32 atoms): 445 to 1,337 s each on 8 vCPUs (AMD EPYC).", "def2-TZVPD single points in PySCF, in four functionals in SMD water, and in ωB97M-V also in C-PCM and a vacuum, 3 runs (2 to 20 atoms): 11 to 708 s each on 4 vCPUs (AMD EPYC, Intel Xeon)."]}